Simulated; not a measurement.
{"formula": "CaS", "space_group": "Fm-3m", "property": "point defect", "of": {"defect": "N on S's site"}, "method": {"name": "HSE06 supercell at one k-point, with the atoms held where r²SCAN left them after a search in PBEsol, and corrected for its size", "program": "VASP 6.6.1, with our DFT code for the band gap and the permittivities, and pydefect 0.10.1 for the correction", "known_error": "Only two deep acceptors' levels were checked, which were 0.06 and 0.13 eV deeper than measured."}, "notes": ["The remaining notes are on the crystal's structure and ground state.", "The gap in r²SCAN is typically 20 to 30% too narrow, by our tests."], "caution": "Some of these results are doubtful; see the notes after them.", "structure": {"cell": {"a": 5.696}, "sites": [["Ca", "4a", 0, 0, 0], ["S", "4b", 0.5, 0.5, 0.5]], "relaxed_in": "r²SCAN", "starting_structure": "a measured one from the Crystallography Open Database"}, "values": {"host_band_gap_eV": 3.42, "stable_charges": [2, 0, -1], "transition_levels": [{"charges": "+2/0", "above_valence_band_eV": 0.75, "below_conduction_band_eV": 2.67}, {"charges": "0/-1", "above_valence_band_eV": 1.46, "below_conduction_band_eV": 1.96}]}, "ground_state": {"method": "r²SCAN", "program": "our DFT code", "energy_above_hull_meV_per_atom": 0, "magnetic_order": "none"}, "notes_on_the_results": {"notes": ["Charges from +3 to −1 were calculated, in a supercell of 54 atoms whose images lie 12.1 Å apart. There, at one mean-value k-point, away from Γ, VASP relaxed 19 defect structures with PBEsol, and then, with r²SCAN, the best at each charge that the defect held. A relaxation stops, often at its first step in the second functional, once it is predicted to gain under 4 meV more in the first or 8 meV in the second, and that gain is counted. One that runs out of steps may have up to 50 meV left. The size correction (after Kumagai and Oba) uses a static permittivity of 10.8.", "VASP then ran HSE06 on five of the defect's structures and on the perfect cell, with the atoms held. Those are the states that were stable in r²SCAN or might become so, and the hybrid hasn't tested any other charge. The valence-band top is the perfect cell's highest level, moved by r²SCAN's step from its k-point to the true top, and the gap of 3.4 eV is HSE06's by our DFT code.", "As the Fermi level rises through the gap, the defect's charge goes from +2 to 0, then −1. (+2/0) lies 0.75 eV above the valence-band top and 2.67 eV below the conduction-band bottom. It takes more than one electron at once (negative U), and there the charge +1 lies 0.13 eV higher. (0/−1) lies 1.46 eV above the valence-band top and 1.96 eV below the conduction-band bottom.", "Counting from the valence-band top, the study from r²SCAN's energies, in the same gap, has (+2/0) at 0.59 eV; (0/−1) at 1.41 eV.", "At a charge of −1, it has 6 Ca at 2.56 Å, where S had 6 Ca at 2.85 Å. At a charge of 0, with one unpaired electron and 90% of the atoms' spin on one N, it has 6 Ca at 2.69 to 2.72 Å, where S had 6 Ca at 2.85 Å. At a charge of +2, with one unpaired electron and 78% of the atoms' spin on one N, it has 1 S at 1.68 Å and 2 Ca at 2.30 Å, where S had 6 Ca at 2.85 Å (of which 4 Ca are now 3.60 to 4.80 Å away), and lies 2.1 Å off the site.", "At a charge of +2 it has moved so far that it is really an interstitial beside a vacancy. Only the nearest neighbours are listed, so longer bonds may be left out.", "HSE06 often makes so wide a gap too narrow, by a few tenths of an eV or, in the widest, by over 2 eV, so levels may lie further from one edge or both than is given, and one just inside the true gap may be missed."]}, "run_times": {"this_property": ["Our DFT code, r²SCAN single point (2 atoms, 6×6×6 k-mesh): 4 s on 4 vCPUs (AMD EPYC).", "Our DFT code, HSE06 single point (2 atoms, 6×6×6 k-mesh): 4 s on 16 vCPUs (AMD EPYC).", "Our DFT code, r²SCAN single point with band energies (2 atoms, 7×7×7 k-mesh, bands at 4 k-points): 4 s on 4 vCPUs (AMD EPYC).", "Our DFT code, r²SCAN DFPT Γ-point phonons, permittivity and Born charges with their ground state (2 atoms, 6×6×6 k-mesh, further k-points of its own for the field's response): 8 s on 4 vCPUs (AMD EPYC).", "pydefect, finite-size charge corrections, 25 runs: 1 to 3 s each on 4 vCPUs, summing to 50 s.", "Its runs, timed or not, include those on the perfect crystal, and the semilocal search for the defect's structures."]}}